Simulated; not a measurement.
{"formula": "Pb6(Te2O6)(TeO3)2Br4", "space_group": "C2/m", "property": "spin–orbit splittings at the band edges", "method": {"name": "r²SCAN with spin–orbit coupling", "program": "dft", "known_error": "In our tests on 11 semiconductors with no atom heavier than tellurium, r²SCAN's split-off energies were typically 5% under the measured ones (in Carrier and Wei, arXiv:cond-mat/0403409), while its gaps are usually too narrow, and its spin splittings have had only one test against measurement (Sakano et al., arXiv:1205.3005)."}, "notes": ["The bands, and so the gap, were made self-consistent with spin–orbit coupling, with no atom moved.", "The crystal has an inversion, which with time reversal keeps every level twofold, so no band's spins are split.", "Coordinates of k are in the reciprocal axes of the conventional cell.", "The remaining notes are on the crystal's structure and ground state.", "The gap in r²SCAN is typically 20 to 30% too narrow, by our tests.", "With spin–orbit coupling a gap in r²SCAN is usually too narrow, so it needn't be nearer the real one than the gap without."], "structure": {"cell": {"a": 17.074, "b": 5.701, "c": 11.133, "beta": 105.06}, "sites": [["Pb", "4i", 0.0253, 0, 0.2002], ["Pb", "4i", 0.2572, 0, 0.208], ["Pb", "4i", 0.3349, 0, 0.6112], ["Te", "4i", 0.1307, 0, 0.5823], ["Te", "4i", 0.3996, 0, 0.9484], ["Br", "4i", 0.182, 0, 0.8989], ["Br", "4i", 0.461, 0, 0.3074], ["O", "4g", 0, 0.287, 0], ["O", "4i", 0.1158, 0, 0.4102], ["O", "8j", 0.1313, 0.2688, 0.184], ["O", "8j", 0.2105, 0.2375, 0.6131]], "relaxed_in": "r²SCAN", "starting_structure": "a measured one from the Crystallography Open Database"}, "values": {"r²SCAN_gap_without_the_coupling_eV": 3.03, "r²SCAN_gap_with_the_coupling_eV": 2.84, "valence_top_at": "near k = (0.08, 0, 0.25)", "conduction_bottom_at": "zone-boundary point k = (0, 0, 0.5)", "valence_spin_splitting_meV": 0, "valence_spin_splitting_coefficient_α_eV_Å": 0, "conduction_spin_splitting_meV": 0, "conduction_spin_splitting_coefficient_α_eV_Å": 0}, "ground_state": {"method": "r²SCAN", "program": "dft", "energy_above_hull_meV_per_atom": 0, "magnetic_order": "none"}, "notes_on_the_results": {"notes": ["Without the coupling, neither edge is a threefold level that lies clear of the other bands, so no split-off energy is given."]}, "run_times": {"this_property": ["r²SCAN+SOC single point with band energies (26 atoms, 25 k-points, with a search for the band edges over many further k-points): 32 s on 16 vCPUs (AMD EPYC)."]}}